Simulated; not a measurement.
{"formula": "KBi(SO4)2", "space_group": "R32", "property": "refractive index and optical absorption", "method": {"name": "r²SCAN with spin–orbit coupling, by independent particles, with the shift that would give HSE06's gap without the coupling, and without excitons, local fields or phonons", "program": "dft", "known_error": "In our tests it missed 15 measured gaps of compounds of Tl, Pb or Bi by 0.4 eV on average, mostly too low, and eight refractive indices were 4% too high."}, "notes": ["Each transition is smeared by 0.1 eV, which limits how well an onset is placed.", "The remaining notes are on the crystal's structure and ground state.", "With spin–orbit coupling a gap in r²SCAN is usually too narrow, so it needn't be nearer the real one than the gap without."], "caution": "The crystal's structure or ground state is in some doubt; see the notes after the results.", "structure": {"cell": {"a": 5.006, "c": 24.064}, "sites": [["K", "3a", 0, 0, 0], ["Bi", "3b", 0, 0, 0.5], ["S", "6c", 0, 0, 0.25], ["O", "6c", 0, 0, 0.3101], ["O", "18f", -0.0094, 0.7158, 0.228]], "relaxed_in": "r²SCAN", "starting_structure": "a calculated one, made by putting other elements into a structure from the Materials Project or the Crystallography Open Database and relaxing it with the learned potential PET-OMat"}, "values": {"refractive_index_at_long_wavelengths": 1.76, "electronic_permittivity": 3.11, "refractive_index_at_589_nm": 1.8, "refractive_index_at_589_nm_by_polarisation": {"across c": 1.78, "along c": 1.83}, "birefringence_at_long_wavelengths": 0.043, "birefringence_at_589_nm": 0.047, "abbe_number": 29, "onset_of_direct_absorption_at_1_per_μm_eV": 4.67, "onset_above_band_gap_eV": 0.06, "onset_of_direct_absorption_at_10_per_μm_eV": 4.67, "direct_absorption_at_589_nm_per_μm": 0, "efficiency_of_an_ideal_solar_cell_0.5_μm_thick_by_direct_absorption_percent": 0.0}, "ground_state": {"method": "r²SCAN", "program": "dft", "energy_above_hull_meV_per_atom": 33, "magnetic_order": "none"}, "notes_on_the_results": {"notes": ["Every transition is moved up by 0.96 eV, which without the coupling would make the least direct gap 5.92 eV, as in HSE06. The coupling narrows r²SCAN's least direct gap by 1.25 eV, to 3.71 eV, which the shift makes 4.67 eV. It narrows r²SCAN's band gap by 1.28 eV, and the same change turns the 5.88 eV in HSE06 into 4.60 eV.", "Up to 12 eV, the mean ε₂, smoothed by 0.1 eV, has 6 peaks, of which the lowest in energy and the most prominent are 3.5 at 4.8 eV, 3.3 at 6.7 eV, 2.3 at 9.3 eV and 3.0 at 11.3 eV.", "Without the coupling, by the same functional and shift, absorption would reach 1 per μm at 5.92 eV, which is 0.04 eV above its band gap of 5.88 eV; the index at 589 nm would be 1.76; the Abbe number would be 40.6; a film's efficiency would be 0.0%.", "The remaining notes are on the crystal's structure and ground state.", "The crystal lies 33 meV per atom above another structure of this formula, one built by analogy with a form of TlBiS₂O₈, in space group C2/c.", "Without spin–orbit coupling, a wide gap in r²SCAN of an oxide of Bi is typically within about 10% of the measured edge of absorption."]}, "run_times": {"this_property": ["r²SCAN single point (12 atoms, 64 k-points): 8 s on 4 vCPUs (Intel Xeon).", "HSE06 single point with band energies (12 atoms, 32 k-points, bands at 3 k-points): 33 s on 16 vCPUs (Intel Xeon).", "r²SCAN+SOC single point with band energies (12 atoms, 64 k-points, with a search for the band edges over many further k-points): 18 s on 16 vCPUs (Intel Xeon).", "r²SCAN+SOC single point with independent-particle optics (12 atoms, 196 k-points, 12,544-point k-mesh for the optics, 160 bands): 13 min on 16 vCPUs (AMD EPYC).", "r²SCAN single point with independent-particle optics (12 atoms, 196 k-points, 12,544-point k-mesh for the optics, 80 bands): 3.5 min on 16 vCPUs (Intel Xeon).", "r²SCAN single point with independent-particle optics (12 atoms, 108 k-points, 80 bands, k·p interpolation between the k-points): 62 s on 4 vCPUs (Intel Xeon).", "Together these used 4.7 vCPU-hours."]}}